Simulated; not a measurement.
{"formula": "CdHCl", "space_group": "P2_1/c", "property": "Bader charges", "method": {"name": "r²SCAN, with Bader's analysis of the density", "program": "our DFT code", "known_error": "In our tests on over 100 crystals, our DFT code's and VASP's mean charges of an element differed by 0.01 e in the median, and by about 0.3 e at most, in perchlorates, where our DFT code's match a calculation with all the electrons."}, "notes": ["A Bader charge is not an oxidation state: in a salt it's usually smaller, and in an alloy it also counts how the atoms share the space.", "Our own script averages the atoms' charges, and gives any maximum of the density on a bond between two like atoms of a non-metal or metalloid to those atoms.", "The remaining notes are on the crystal's structure and ground state.", "The gap in r²SCAN is typically 20 to 30% too narrow, by our tests."], "values": {"mean_charges_e": {"Cd": 0.67, "H": -0.01, "Cl": -0.66}, "mean_basin_volumes_Å3": {"Cd": 25.7, "H": 8.7, "Cl": 28.4}}, "structure": {"cell": {"a": 4.103, "b": 10.786, "c": 7.003, "beta": 125.87}, "sites": [["Cd", "4e", 0.015, 0.1226, 0.0168], ["H", "4e", 0.0773, 0.5136, 0.9943], ["Cl", "4e", 0.4802, 0.2225, 0.48]], "relaxed_in": "r²SCAN", "starting_structure": "a calculated one from the Alexandria database"}, "ground_state": {"method": "r²SCAN", "program": "our DFT code", "energy_above_hull_meV_per_atom": 38, "magnetic_order": "none"}, "run_times": {"this_property": ["Our DFT code, r²SCAN single point with Bader charges (12 atoms, 162 k-points): 29 s on 4 vCPUs (Intel Xeon)."]}}